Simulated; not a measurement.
{"formula": "La3CuGa", "space_group": "P2_1/m", "property": "electric field gradients and quadrupole couplings", "method": {"name": "r²SCAN", "program": "dft", "known_error": "In our tests on 74 crystals, none a known magnet or with a U, 83 quadrupole couplings lay typically 10% from the measured ones, but small ones can be far off, and in four salts with nearly degenerate d orbitals Fe's Mössbauer splittings were mostly 1.6 to 3 times too large."}, "notes": ["The gradients are for atoms at rest. Vzz is the tensor's principal value of largest size. A coupling is the size of eQVzz/h, for the isotope's tabulated quadrupole moment Q (Stone, IAEA, INDC(NDS)-0833, 2021). A site's number counts its element's sites in the structure's order.", "At La1, La2, La3 and Ga, a coarser mesh of k-points may change the gradient by up to a quarter, or by 0.04 × 10²¹ V/m² where it is small.", "The gradients are those of the magnetic state, whose order, uneven filling of the orbitals or slight distortion can give a site a gradient or an asymmetry that the structure's symmetry forbids. Where it makes a site's atoms differ, the largest is given. An NQR line leaves out the hyperfine field of that order, which would split it."], "caution": "Some of these results are doubtful; see the notes after them.", "structure": {"cell": {"a": 5.456, "b": 5.16, "c": 10.31, "beta": 103.76}, "sites": [["La", "2e", 0.058, 0.25, 0.1538], ["La", "2e", 0.2204, 0.25, 0.5001], ["La", "2e", 0.4199, 0.25, 0.8653], ["Cu", "2e", 0.7597, 0.25, 0.6713], ["Ga", "2e", 0.6223, 0.25, 0.3183]], "relaxed_in": "r²SCAN", "starting_structure": "a calculated one from the Alexandria database"}, "values": {"sites": {"La1": {"Vzz_1e21_V_per_m2": 3.06, "asymmetry": 0.62, "isotope": "139La", "quadrupole_coupling_size_MHz": 15.2, "highest_NQR_line_MHz": 3.14}, "La2": {"Vzz_1e21_V_per_m2": 5.39, "asymmetry": 0.53, "isotope": "139La", "quadrupole_coupling_size_MHz": 26.8, "highest_NQR_line_MHz": 5.58}, "La3": {"Vzz_1e21_V_per_m2": 2.24, "asymmetry": 0.22, "isotope": "139La", "quadrupole_coupling_size_MHz": 11.2, "highest_NQR_line_MHz": 2.38}, "Cu": {"Vzz_1e21_V_per_m2": 0.71, "asymmetry": 0.85, "Vzz_axis": "at 21° to its shortest bond (to La)", "isotope": "63Cu", "quadrupole_coupling_size_MHz": 3.76, "highest_NQR_line_MHz": 2.09}, "Ga": {"Vzz_1e21_V_per_m2": -1.44, "asymmetry": 0.62, "isotope": "69Ga", "quadrupole_coupling_size_MHz": 5.95, "highest_NQR_line_MHz": 3.16}}}, "ground_state": {"method": "r²SCAN", "program": "dft", "energy_above_hull_meV_per_atom": 71, "magnetic_order": "antiferromagnetic", "kind_of_order_is_decided_in_this_method": false}, "notes_on_the_results": {"notes": ["By Löwdin's projections, Cu's d orbitals hold 9.71 electrons, and dxy + dx²−y² − (dxz + dyz)/2 − dz² is 0.00, with z along the axis of Vzz. These counts move charge from anions to cations, so they compare only between sites with like neighbours, and to about 0.03 electron. A positive imbalance makes Vzz more positive, but uneven p orbitals, which aren't counted, often outweigh it.", "Where the asymmetry is near 1, Vzz's sign and axis say little.", "The remaining notes are on the crystal's structure and ground state.", "The crystal's relaxation began in space group Cmcm with 10 atoms in the primitive cell, and didn't keep that symmetry.", "The magnetic order is undecided, since the lowest states are too close to rank with confidence. DFT often gives a metal weak moments that the real one lacks, so this one's may not be real."]}, "run_times": {"this_property": ["r²SCAN single point with electric field gradients, 2 runs (20 atoms, spin-polarised): 3.5 min (168 k-points) and 5.7 min (350 k-points) on 16 vCPUs (AMD EPYC).", "r²SCAN single point (20 atoms, 192 k-points, spin-polarised): 5.7 min on 16 vCPUs (AMD EPYC).", "Together these used 4.0 vCPU-hours."]}}